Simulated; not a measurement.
{"formula": "C10H16MgO14", "space_group": "P2/m", "property": "electric field gradients and quadrupole couplings", "method": {"name": "r²SCAN+rVV10", "program": "dft", "known_error": "In our tests on 74 crystals, 83 quadrupole couplings of various elements lay typically 10% from the measured ones, and within 25% four times in five, though small ones can be far off."}, "notes": ["The gradients are for atoms at rest. Vzz is the tensor's principal value of largest size. A coupling is the size of eQVzz/h, for the isotope's tabulated quadrupole moment Q (Stone, IAEA, INDC(NDS)-0833, 2021). A site's number counts its element's sites in the structure's order.", "Our tests had no ²H. Where water or a CH₃, NH₃ or NH₄ group turns, a measured coupling is an average, and can be far smaller.", "The remaining notes are on the crystal's structure and ground state.", "In a crystal of molecules, the gap in r²SCAN+rVV10 was typically 35 to 45% narrower than by G₀W₀ in our tests."], "caution": "Some of these results are doubtful; see the notes after them.", "values": {"sites": {"Mg": {"Vzz_1e21_V_per_m2": 1.06, "asymmetry": 0.43, "Vzz_axis": "along b (towards a neighbouring O)", "isotope": "25Mg", "quadrupole_coupling_size_MHz": 5.11, "highest_NQR_line_MHz": 1.48}, "H1": {"Vzz_1e21_V_per_m2": 2.85, "asymmetry": 0.04, "isotope": "2H", "quadrupole_coupling_size_MHz": 0.197, "highest_NQR_line_MHz": 0.15}, "H2": {"Vzz_1e21_V_per_m2": 0.49, "asymmetry": 0.89, "isotope": "2H", "quadrupole_coupling_size_MHz": 0.034, "highest_NQR_line_MHz": 0.033}, "H3": {"Vzz_1e21_V_per_m2": 3.62, "asymmetry": 0.15, "isotope": "2H", "quadrupole_coupling_size_MHz": 0.25, "highest_NQR_line_MHz": 0.197}, "H4": {"Vzz_1e21_V_per_m2": 3.56, "asymmetry": 0.14, "isotope": "2H", "quadrupole_coupling_size_MHz": 0.246, "highest_NQR_line_MHz": 0.193}, "H5": {"Vzz_1e21_V_per_m2": 3.79, "asymmetry": 0.14, "isotope": "2H", "quadrupole_coupling_size_MHz": 0.262, "highest_NQR_line_MHz": 0.206}, "C1": {"Vzz_1e21_V_per_m2": 3.91, "asymmetry": 0.26}, "C2": {"Vzz_1e21_V_per_m2": 3.51, "asymmetry": 0.48}, "C3": {"Vzz_1e21_V_per_m2": 2.44, "asymmetry": 0.55}, "O1": {"Vzz_1e21_V_per_m2": -14.7, "asymmetry": 0.73, "isotope": "17O", "quadrupole_coupling_size_MHz": 9.07, "highest_NQR_line_MHz": 2.51}, "O2": {"Vzz_1e21_V_per_m2": -15.2, "asymmetry": 0.71, "isotope": "17O", "quadrupole_coupling_size_MHz": 9.4, "highest_NQR_line_MHz": 2.61}, "O3": {"Vzz_1e21_V_per_m2": -14.5, "asymmetry": 0.75, "isotope": "17O", "quadrupole_coupling_size_MHz": 8.95, "highest_NQR_line_MHz": 2.47}, "O4": {"Vzz_1e21_V_per_m2": 10.7, "asymmetry": 0.45, "isotope": "17O", "quadrupole_coupling_size_MHz": 6.61, "highest_NQR_line_MHz": 1.91}, "O5": {"Vzz_1e21_V_per_m2": -14.0, "asymmetry": 0.32, "isotope": "17O", "quadrupole_coupling_size_MHz": 8.65, "highest_NQR_line_MHz": 2.54}}}, "structure": {"cell": {"a": 6.197, "b": 9.935, "c": 6.403, "beta": 114.4}, "sites": [["Mg", "1a", 0, 0, 0], ["H", "2j", 0.5, 0.2552, 0], ["H", "2n", 0.1896, 0.5, 0.3775], ["H", "4o", 0.0696, 0.267, 0.1341], ["H", "4o", 0.2876, 0.078, 0.418], ["H", "4o", 0.2839, 0.0784, 0.7927], ["C", "2j", 0.5, 0.3638, 0], ["C", "4o", 0.2945, 0.3334, 0.5868], ["C", "4o", 0.3927, 0.4288, 0.7892], ["O", "2i", 0, 0.2089, 0], ["O", "2m", 0.2389, 0, 0.856], ["O", "2m", 0.2699, 0, 0.3196], ["O", "4o", 0.1922, 0.381, 0.3812], ["O", "4o", 0.3172, 0.211, 0.6208]], "relaxed_in": "r²SCAN+rVV10", "starting_structure": "a measured one from the Crystallography Open Database"}, "ground_state": {"method": "r²SCAN+rVV10", "program": "dft", "energy_above_hull_meV_per_atom": 81, "magnetic_order": "none"}, "notes_on_the_results": {"notes": ["Where the asymmetry is near 1, Vzz's sign and axis say little."]}, "run_times": {"this_property": ["r²SCAN+rVV10 single point with electric field gradients (41 atoms, 108 k-points): 10 s on 16 vCPUs (AMD EPYC)."]}}